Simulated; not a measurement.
{"formula": "HoAgS2", "space_group": "P4_12_12", "property": "band gap", "method": {"name": "HSE06, without phonons or spin–orbit coupling", "program": "our DFT code", "known_error": "In our tests on 80 compounds of Cu or Ag, HSE06 missed the measured gap by 0.35 eV on average, and was usually too narrow."}, "notes": ["HSE06's band edges were sought on its k-mesh, at points where the ground state's bands lie at or near their edges, and where its own levels pointed to a narrower gap. So a place that symmetry doesn't fix is usually taken from those bands, and is only rough.", "Real 4f levels can lie within the gap, and absorb light below it.", "Coordinates of k are in the reciprocal axes of the conventional cell.", "The remaining notes are on the crystal's structure and ground state.", "Ho is calculated as trivalent, with its 4f electrons held in the core, so their moment and levels are left out. Its PAW file is pslibrary's, regenerated with an added f projector that was set by agreement with VASP."], "values": {"band_gap_eV": 2.62, "gap_type": "indirect, but nearly direct", "valence_top_at": "near k = (0.05, 0, 0.17)", "conduction_bottom_at": "Γ", "least_direct_gap_eV": 2.64, "least_direct_gap_at": "Γ"}, "structure": {"cell": {"a": 7.6, "c": 12.378}, "sites": [["Ag", "8b", 0.0165, 0.2612, 0.1863], ["Ho", "8b", 0.001, 0.2502, 0.628], ["S", "8b", 0.0187, 0.2312, 0.8492], ["S", "8b", 0.0226, 0.2722, 0.4074]], "relaxed_in": "r²SCAN", "starting_structure": "a measured one from the Crystallography Open Database"}, "ground_state": {"method": "r²SCAN", "program": "our DFT code", "energy_above_hull_meV_per_atom": 0, "band_gap_eV": 2.04, "magnetic_order_without_4f_moments": "none"}, "notes_on_the_results": {"notes": ["At their nearest, the two edges' k-points lie 0.10 Å⁻¹ apart.", "The remaining notes are on the crystal's structure and ground state.", "The crystal's relaxation began in space group P2_1 with 32 atoms in the primitive cell, and ended within 0.03 Å of the higher symmetry of space group P4_12_12."]}, "run_times": {"this_property": ["Our DFT code, HSE06 single point with band energies (32 atoms, 18 k-points, bands at 6 k-points): 7.7 min on 32 vCPUs (AMD EPYC)."]}}